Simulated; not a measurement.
{"series": "On MgF₂(110), M(CH₃)₃ hands one CH₃ to one Mg atom, and leaves with one of the surface's halogen atoms", "what_changes": "the central atom M", "about": "These values are gathered from the members' own records, and the series may have further members that aren't given here. A pair of members is compared in the methods that have both. The methods disagree on it if two put it in opposite orders, each by more than any stated margin, and it's otherwise too close to tell if one is within that margin. Signs are counted likewise. A percentage is null where the mean size is within the margin. Agreement between methods doesn't show that they're right.", "quantities": [{"quantity": "the largest rise on the whole way from the reactants to the products, any desorption included, in eV", "methods_and_checks": ["A model of a step in thermal atomic layer etching. Materials and reagents are varied systematically, so this pair needn't be a known or workable etch. A star marks what is bound to the surface. Each gas is the one written molecule, though some would condense or form dimers, as those of Al and Ga do strongly. Plane-wave PAW DFT on slabs in the DFT code, with no zero-point terms. A learned potential proposed the structures, r²SCAN+rVV10 converged them, and any other method is a single point on those. This sort missed our check against the temperatures at which chlorosilanes begin to exchange Cl for F on fluoride powders, which tests only an order. Over 14 cases, the path's highest point over the free reagent in r²SCAN+rVV10 put 16 of 22 like pairs (73%) in the measured order, where the mark was 75% and chance gives 50%. No other reagent or sort of surface was tested. Si(CH₃)₄, which doesn't react, lay above SiCl₄ on 5 of the 5 fluorides that have both values, where the mark was 5 of 6. No single step's measured barrier was found. RPBE has no dispersion term, so can put a state that dispersion binds, as it does a large adsorbed molecule, far too high. The methods' agreement is therefore also counted without it. A search with twice the effort and another seed led DFT to a highest saddle or a product over 0.1 eV lower in 8 of 28 repeated cases (by up to 1.19 eV), and to another sort of outcome in 3. On bare oxides alone, it found a lower one in 4 of 7. "], "members": [{"member": "Al", "note": "F* + Al(CH₃)₃ → CH₃* + AlF(CH₃)₂. Al goes to a bridging F of the same Mg atom. No path was found."}, {"member": "B", "note": "F* + B(CH₃)₃ → CH₃* + BF(CH₃)₂. B goes to a bridging F that isn't bonded to that Mg atom. In r²SCAN+rVV10 this path's own products lie 1.0 eV above the saddle. Its path ends far above the lowest product."}, {"member": "Ga", "note": "F* + Ga(CH₃)₃ → CH₃* + GaF(CH₃)₂. Ga goes to a bridging F that isn't bonded to that Mg atom. Once the gas had left, the ligand moved to another atom. The path was followed only to where the leaving halogen is still bonded to the surface, so a saddle may follow, and the rise may be larger. No saddle was found on its path. Its own record lists a doubt.", "r²SCAN+rVV10": 2.7, "HSE06-D3(BJ)": 2.62, "rev-vdW-DF2": 2.36, "RPBE": 1.65, "ωB97M-V": 2.64}, {"member": "In", "note": "F* + In(CH₃)₃ → CH₃* + InF(CH₃)₂. In goes to a bridging F that isn't bonded to that Mg atom. Once the gas had left, the ligand moved to another atom. The path was followed only to where the leaving halogen is still bonded to the surface, so a saddle may follow, and the rise may be larger. No saddle was found on its path. Its own record lists a doubt.", "r²SCAN+rVV10": 2.96, "HSE06-D3(BJ)": 2.85, "rev-vdW-DF2": 2.49, "RPBE": 1.68, "ωB97M-V": 2.91}], "agreement": {"margin": 0.03, "all methods but RPBE": {"on_each_member's_sign": {"agree": 2, "disagree": 0}, "on_each_pair's_order": {"agree": 1, "disagree": 0}}, "all methods": {"on_each_member's_sign": {"agree": 2, "disagree": 0}, "on_each_pair's_order": {"agree": 0, "disagree": 0, "too_close_to_tell": 1}}, "HSE06-D3(BJ) against r²SCAN+rVV10": {"on_each_member's_sign": {"agree": 2, "disagree": 0}, "on_each_pair's_order": {"agree": 1, "disagree": 0}, "mean_difference": -0.095, "mean_absolute_difference_as_percent_of_the_mean_size": 3.4, "mean_absolute_difference_in_changes_between_members_as_percent_of_their_mean_size": 11.5}, "rev-vdW-DF2 against r²SCAN+rVV10": {"on_each_member's_sign": {"agree": 2, "disagree": 0}, "on_each_pair's_order": {"agree": 1, "disagree": 0}, "mean_difference": -0.405, "mean_absolute_difference_as_percent_of_the_mean_size": 14.3, "mean_absolute_difference_in_changes_between_members_as_percent_of_their_mean_size": 50.0}, "ωB97M-V against r²SCAN+rVV10": {"on_each_member's_sign": {"agree": 2, "disagree": 0}, "on_each_pair's_order": {"agree": 1, "disagree": 0}, "mean_difference": -0.055, "mean_absolute_difference_as_percent_of_the_mean_size": 1.9, "mean_absolute_difference_in_changes_between_members_as_percent_of_their_mean_size": 3.8}, "RPBE against r²SCAN+rVV10": {"on_each_member's_sign": {"agree": 2, "disagree": 0}, "on_each_pair's_order": {"agree": 0, "disagree": 0, "too_close_to_tell": 1}, "mean_difference": -1.17, "mean_absolute_difference_as_percent_of_the_mean_size": 41.2, "mean_absolute_difference_in_changes_between_members_as_percent_of_their_mean_size": 88.5}}}, {"quantity": "the adsorption energy, in eV", "methods_and_checks": ["A model of a step in thermal atomic layer etching. Materials and reagents are varied systematically, so this pair needn't be a known or workable etch. A star marks what is bound to the surface. Each gas is the one written molecule, though some would condense or form dimers, as those of Al and Ga do strongly. Plane-wave PAW DFT on slabs in the DFT code, with no zero-point terms. A learned potential proposed the structures, r²SCAN+rVV10 converged them, and any other method is a single point on those. This sort missed our check against the temperatures at which chlorosilanes begin to exchange Cl for F on fluoride powders, which tests only an order. Over 14 cases, the path's highest point over the free reagent in r²SCAN+rVV10 put 16 of 22 like pairs (73%) in the measured order, where the mark was 75% and chance gives 50%. No other reagent or sort of surface was tested. Si(CH₃)₄, which doesn't react, lay above SiCl₄ on 5 of the 5 fluorides that have both values, where the mark was 5 of 6. No single step's measured barrier was found. RPBE has no dispersion term, so can put a state that dispersion binds, as it does a large adsorbed molecule, far too high. The methods' agreement is therefore also counted without it. A search with twice the effort and another seed led DFT to a highest saddle or a product over 0.1 eV lower in 8 of 28 repeated cases (by up to 1.19 eV), and to another sort of outcome in 3. On bare oxides alone, it found a lower one in 4 of 7. "], "members": [{"member": "Al", "note": "F* + Al(CH₃)₃ → CH₃* + AlF(CH₃)₂. The gas is bound as an adduct, by its Al to the surface's F.", "r²SCAN+rVV10": -1.47, "HSE06-D3(BJ)": -1.41, "rev-vdW-DF2": -1.11, "RPBE": -0.03, "ωB97M-V": -1.4}, {"member": "B", "note": "F* + B(CH₃)₃ → CH₃* + BF(CH₃)₂. Its own record lists a doubt.", "r²SCAN+rVV10": -0.83, "HSE06-D3(BJ)": -0.8, "rev-vdW-DF2": -0.62, "RPBE": 0.23, "ωB97M-V": -0.8}, {"member": "Ga", "note": "F* + Ga(CH₃)₃ → CH₃* + GaF(CH₃)₂. The gas is bound as an adduct, by its Ga to the surface's F. Once the gas had left, the ligand moved to another atom. Its own record lists a doubt.", "r²SCAN+rVV10": -1.05, "HSE06-D3(BJ)": -1.01, "rev-vdW-DF2": -0.76, "RPBE": 0.2, "ωB97M-V": -0.99}, {"member": "In", "note": "F* + In(CH₃)₃ → CH₃* + InF(CH₃)₂. Once the gas had left, the ligand moved to another atom. Its own record lists a doubt.", "r²SCAN+rVV10": -1.28, "HSE06-D3(BJ)": -1.17, "rev-vdW-DF2": -0.87, "RPBE": 0.31, "ωB97M-V": -1.18}], "agreement": {"margin": 0.03, "all methods but RPBE": {"on_each_member's_sign": {"agree": 4, "disagree": 0}, "on_each_pair's_order": {"agree": 6, "disagree": 0}}, "all methods": {"on_each_member's_sign": {"agree": 0, "disagree": 3, "too_close_to_tell": 1}, "on_each_pair's_order": {"agree": 3, "disagree": 2, "too_close_to_tell": 1}}, "HSE06-D3(BJ) against r²SCAN+rVV10": {"on_each_member's_sign": {"agree": 4, "disagree": 0}, "on_each_pair's_order": {"agree": 6, "disagree": 0}, "mean_difference": 0.06, "mean_absolute_difference_as_percent_of_the_mean_size": 5.2, "mean_absolute_difference_in_changes_between_members_as_percent_of_their_mean_size": 12.1}, "rev-vdW-DF2 against r²SCAN+rVV10": {"on_each_member's_sign": {"agree": 4, "disagree": 0}, "on_each_pair's_order": {"agree": 6, "disagree": 0}, "mean_difference": 0.318, "mean_absolute_difference_as_percent_of_the_mean_size": 27.4, "mean_absolute_difference_in_changes_between_members_as_percent_of_their_mean_size": 31.2}, "ωB97M-V against r²SCAN+rVV10": {"on_each_member's_sign": {"agree": 4, "disagree": 0}, "on_each_pair's_order": {"agree": 6, "disagree": 0}, "mean_difference": 0.065, "mean_absolute_difference_as_percent_of_the_mean_size": 5.6, "mean_absolute_difference_in_changes_between_members_as_percent_of_their_mean_size": 10.2}, "RPBE against r²SCAN+rVV10": {"on_each_member's_sign": {"agree": 0, "disagree": 3, "too_close_to_tell": 1}, "on_each_pair's_order": {"agree": 3, "disagree": 2, "too_close_to_tell": 1}, "mean_difference": 1.33, "mean_absolute_difference_as_percent_of_the_mean_size": 115.3, "mean_absolute_difference_in_changes_between_members_as_percent_of_their_mean_size": 82.8}}}, {"quantity": "the reaction energy, in eV", "methods_and_checks": ["A model of a step in thermal atomic layer etching. Materials and reagents are varied systematically, so this pair needn't be a known or workable etch. A star marks what is bound to the surface. Each gas is the one written molecule, though some would condense or form dimers, as those of Al and Ga do strongly. Plane-wave PAW DFT on slabs in the DFT code, with no zero-point terms. A learned potential proposed the structures, r²SCAN+rVV10 converged them, and any other method is a single point on those. This sort missed our check against the temperatures at which chlorosilanes begin to exchange Cl for F on fluoride powders, which tests only an order. Over 14 cases, the path's highest point over the free reagent in r²SCAN+rVV10 put 16 of 22 like pairs (73%) in the measured order, where the mark was 75% and chance gives 50%. No other reagent or sort of surface was tested. Si(CH₃)₄, which doesn't react, lay above SiCl₄ on 5 of the 5 fluorides that have both values, where the mark was 5 of 6. No single step's measured barrier was found. RPBE has no dispersion term, so can put a state that dispersion binds, as it does a large adsorbed molecule, far too high. The methods' agreement is therefore also counted without it. A search with twice the effort and another seed led DFT to a highest saddle or a product over 0.1 eV lower in 8 of 28 repeated cases (by up to 1.19 eV), and to another sort of outcome in 3. On bare oxides alone, it found a lower one in 4 of 7. "], "members": [{"member": "Al", "note": "F* + Al(CH₃)₃ → CH₃* + AlF(CH₃)₂. ", "r²SCAN+rVV10": 1.4, "HSE06-D3(BJ)": 1.37, "rev-vdW-DF2": 1.37, "RPBE": 1.51, "ωB97M-V": 1.38}, {"member": "B", "note": "F* + B(CH₃)₃ → CH₃* + BF(CH₃)₂. The surface after is in the lowest form that was found with the ligand on that atom, and not the path's own. In the search for that form, DFT met a form 0.51 eV lower in which a ligand was no longer bonded to the reacting atom. Its own record lists a doubt. ", "r²SCAN+rVV10": 1.93, "rev-vdW-DF2": 1.89, "RPBE": 2.0, "HSE06-D3(BJ)": 1.86, "ωB97M-V": 1.89}, {"member": "Ga", "note": "F* + Ga(CH₃)₃ → CH₃* + GaF(CH₃)₂. Once the gas had left, the ligand moved to another atom. A first search with the ligand held on the reacting atom put it 0.5 eV higher in r²SCAN+rVV10. Its own record lists a doubt.", "r²SCAN+rVV10": 1.65, "HSE06-D3(BJ)": 1.61, "rev-vdW-DF2": 1.6, "RPBE": 1.65, "ωB97M-V": 1.65}, {"member": "In", "note": "F* + In(CH₃)₃ → CH₃* + InF(CH₃)₂. Once the gas had left, the ligand moved to another atom. A first search with the ligand held on the reacting atom put it 0.5 eV higher in r²SCAN+rVV10. Its own record lists a doubt.", "r²SCAN+rVV10": 1.68, "HSE06-D3(BJ)": 1.68, "rev-vdW-DF2": 1.63, "RPBE": 1.68, "ωB97M-V": 1.72}], "agreement": {"margin": 0.03, "all methods but RPBE": {"on_each_member's_sign": {"agree": 4, "disagree": 0}, "on_each_pair's_order": {"agree": 5, "disagree": 0, "too_close_to_tell": 1}}, "all methods": {"on_each_member's_sign": {"agree": 4, "disagree": 0}, "on_each_pair's_order": {"agree": 5, "disagree": 0, "too_close_to_tell": 1}}, "HSE06-D3(BJ) against r²SCAN+rVV10": {"on_each_member's_sign": {"agree": 4, "disagree": 0}, "on_each_pair's_order": {"agree": 5, "disagree": 0, "too_close_to_tell": 1}, "mean_difference": -0.035, "mean_absolute_difference_as_percent_of_the_mean_size": 2.1, "mean_absolute_difference_in_changes_between_members_as_percent_of_their_mean_size": 13.6}, "rev-vdW-DF2 against r²SCAN+rVV10": {"on_each_member's_sign": {"agree": 4, "disagree": 0}, "on_each_pair's_order": {"agree": 5, "disagree": 0, "too_close_to_tell": 1}, "mean_difference": -0.0425, "mean_absolute_difference_as_percent_of_the_mean_size": 2.6, "mean_absolute_difference_in_changes_between_members_as_percent_of_their_mean_size": 4.3}, "ωB97M-V against r²SCAN+rVV10": {"on_each_member's_sign": {"agree": 4, "disagree": 0}, "on_each_pair's_order": {"agree": 5, "disagree": 0, "too_close_to_tell": 1}, "mean_difference": -0.005, "mean_absolute_difference_as_percent_of_the_mean_size": 1.5, "mean_absolute_difference_in_changes_between_members_as_percent_of_their_mean_size": 16.0}, "RPBE against r²SCAN+rVV10": {"on_each_member's_sign": {"agree": 4, "disagree": 0}, "on_each_pair's_order": {"agree": 5, "disagree": 0, "too_close_to_tell": 1}, "mean_difference": 0.045, "mean_absolute_difference_as_percent_of_the_mean_size": 2.7, "mean_absolute_difference_in_changes_between_members_as_percent_of_their_mean_size": 24.7}}}]}